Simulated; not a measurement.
{"formula": "HoBi2O4Br", "space_group": "P4/mmm", "property": "refractive index and optical absorption", "method": {"name": "r²SCAN by independent particles, moved to HSE06's gap, without excitons, local fields, phonons or spin–orbit coupling", "program": "our DFT code"}, "notes": ["If p, d or f levels of Bi form a band edge, spin–orbit coupling mixes them, which can brighten a weak or forbidden transition, though not one that parity forbids, and can shrink the spread between polarisations. The 4f electrons of Ho are held in the core, so every transition from or to them is missing, and the real crystal can absorb light below these onsets.", "The onsets share the error of HSE06's gap. In our tests on 56 compounds of Tl, Pb or Bi, HSE06 without spin–orbit coupling missed the measured gap by 0.5 eV on average, and was usually too wide.", "The remaining notes are on the crystal's structure and ground state.", "Ho is calculated as trivalent, with its 4f electrons held in the core, so their moment and levels are left out. Its PAW file is pslibrary's, regenerated with an added f projector that was set by agreement with VASP.", "The gap in r²SCAN is typically 20 to 30% too narrow, by our tests.", "With spin–orbit coupling a gap in r²SCAN is usually too narrow, so it needn't be nearer the real one than the gap without.", "The ground state's values with spin–orbit coupling are our DFT code's without it, plus the changes that VASP finds in r²SCAN, since our DFT code can't add it with our PAW files that hold 4f electrons in the core."], "caution": "Some of these results are doubtful; see the notes after them.", "structure": {"cell": {"a": 3.867, "c": 9.248}, "sites": [["Ho", "1a", 0, 0, 0], ["Bi", "2h", 0.5, 0.5, 0.2671], ["O", "4i", 0, 0.5, 0.1473], ["Br", "1b", 0, 0, 0.5]], "relaxed_in": "r²SCAN", "starting_structure": "a measured one from the Crystallography Open Database"}, "values": {"refractive_index_at_long_wavelengths": 2.27, "electronic_permittivity": 5.16, "refractive_index_at_589_nm": 2.36, "refractive_index_at_589_nm_by_polarisation": {"across c": 2.39, "along c": 2.3}, "birefringence_at_long_wavelengths": 0.088, "birefringence_at_589_nm": 0.091, "abbe_number": null, "onset_of_direct_absorption_at_1_per_μm_eV": 3.06, "onset_above_band_gap_eV": 0.74, "onset_of_direct_absorption_at_10_per_μm_eV": 4.33, "direct_absorption_at_589_nm_per_μm": 0, "efficiency_of_an_ideal_solar_cell_0.5_μm_thick_by_direct_absorption_percent": 3.3}, "ground_state": {"method": "r²SCAN", "program": "our DFT code", "energy_above_hull_meV_per_atom": 0, "magnetic_order_without_4f_moments": "none"}, "notes_on_the_results": {"notes": ["Every transition is moved up by 0.60 eV, which makes the least direct gap 2.85 eV, as in HSE06. The band gap in HSE06 is 2.32 eV, and without phonons nothing is absorbed between the two.", "The transition across r²SCAN's least direct gap, at Γ, is weak: its Kane energy 2|p|²/m is 0.95 eV, as a mean over polarisations (0.00 across c and 2.9 along c). The first transition at that point whose mean Kane energy is 1 eV or more lies 0.55 eV higher.", "Some polarisation reaches 1 per μm at 2.88 eV, and at 3.57 eV all of them do, a spread of 0.70 eV. By axis, it is first reached at 3.57 eV across c and 2.88 eV along c.", "Up to 10 eV, the mean ε₂, smoothed, has a peak of 11 at 6.8 eV.", "The mean index rises by 0.0769 from 656 to 486 nm, for an Abbe number of 17.8, which doesn't count, since with phonons the crystal would absorb some of that light across its indirect gap.", "Sunlight (AM1.5G) offers 8.6 mA/cm² above the band gap of 2.32 eV, of which a film 500 nm thick on a mirror, with no reflection at its front, absorbs 1.8 by direct transitions. With only the radiative loss of a perfect absorber with that gap, a film's efficiency would be 3.3%. With so indirect a gap a real film also absorbs with a phonon's help, as silicon does, and could be far more efficient.", "Spin–orbit coupling, which is left out, narrows the least direct gap by an estimated 0.16 eV, and may move the onsets by as much.", "The remaining notes are on the crystal's structure and ground state.", "The ground state's band edges weren't searched for again with spin–orbit coupling, so its gap with that may be too wide."], "on_the_method": {"known_error": "We have no test with 4f electrons held in the core, and in our tests on 54 other crystals with direct gaps over 1.2 eV, it missed the refractive index measured below the gap by 3% on average."}}, "run_times": {"this_property": ["Our DFT code, HSE06 single point with band energies (8 atoms, 72 k-points, bands at 3 k-points): 46 s on 16 vCPUs (AMD EPYC).", "Our DFT code, r²SCAN single point with independent-particle optics, 2 runs (8 atoms, 147 k-points): 8 s (1 k-point for the optics, 18 empty bands) and 77 s (34 empty bands) on 4 vCPUs (AMD EPYC).", "Together these used 18 vCPU-minutes."]}}